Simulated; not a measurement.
{"formula": "CuScHfS4", "space_group": "Imma", "property": "point defect", "of": {"defect": "Mg on Cu's site"}, "method": {"name": "HSE06 supercell at one k-point, with the atoms held where r²SCAN left them after a search in PBEsol, and corrected for its size", "program": "VASP 6.6.1, with our DFT code for the band gap and the permittivities, and pydefect 0.10.1 for the correction"}, "notes": ["Only the nearest neighbours are listed, so longer bonds may be left out.", "A shallow level's depth isn't the hybrid's own, since the model takes its mass and permittivity from the study in r²SCAN.", "The remaining notes are on the crystal's structure and ground state.", "r²SCAN puts Cu's and Ag's filled d levels too high, so such a compound's gap is typically 0.6 to 1.1 eV too narrow, and can close."], "caution": "Some of these results are doubtful; see the notes after them.", "values": {"host_band_gap_eV": 0.9, "stable_charges": [1, 0], "further_charges_may_be_stable": true, "transition_levels": [{"charges": "+1/0", "above_valence_band_eV": 0.9, "below_conduction_band_eV": 0.0, "kind": "shallow donor"}]}, "structure": {"cell": {"a": 7.343, "b": 7.343, "c": 10.401}, "sites": [["Cu", "4e", 0, 0.25, 0.6202], ["Sc", "4a", 0, 0, 0], ["Hf", "4c", 0.25, 0.25, 0.25], ["S", "8h", 0, 0.0076, 0.2493], ["S", "8i", 0.2442, 0.25, 0.0066]], "relaxed_in": "r²SCAN", "starting_structure": "a calculated one from the Alexandria database"}, "ground_state": {"method": "r²SCAN", "program": "our DFT code", "energy_above_hull_meV_per_atom": 0, "magnetic_order": "none"}, "notes_on_the_results": {"notes": ["Charges from +1 to −1 were calculated, in a supercell of 56 atoms whose images lie 10.4 Å apart. There, at one mean-value k-point, away from Γ, VASP relaxed ten defect structures with PBEsol, and then, with r²SCAN, the best at each charge that the defect held. A relaxation stops, often at its first step in the second functional, once it is predicted to gain under 4 meV more in the first or 8 meV in the second, and that gain is counted. One that runs out of steps may have up to 50 meV left. The size correction (after Kumagai and Oba) uses a static permittivity of 18 to 27 by axis, from our DFT code's perturbation theory with r²SCAN. That functional gives this crystal a direct gap of only 0.18 eV, so the permittivity is a rough one, from a coarse k-mesh that avoids the points of high symmetry.", "VASP then ran HSE06 on two of the defect's structures and on the perfect cell, with the atoms held. Those are the states that were stable in r²SCAN or might become so, and the hybrid hasn't tested any other charge. The valence-band top is the perfect cell's highest level, moved by r²SCAN's step from its k-point to the true top, and the gap of 0.9 eV is HSE06's by our DFT code. These values leave out spin–orbit coupling, which hardly changes the ground state's gap.", "As the Fermi level rises through the gap, the defect's charge goes from +1 to 0. (+1/0) is shallow: no deeper state of its electron was found, and a hydrogen-like model with a calculated band mass of 0.22 free-electron masses binds it by under 0.01 eV. No negative state was found to be stable in the gap.", "Counting from the valence-band top, the study from r²SCAN's energies, in the same gap, has (+1/0) shallow, under 0.01 eV from the conduction-band bottom by a hydrogen-like model.", "At a charge of +1, it has 4 S at 2.38 to 2.41 Å, where Cu had 4 S at 2.29 to 2.33 Å.", "In HSE06 some of the charge is in a band at a charge of 0, so that state is left out.", "At a charge of −1 the extra electrons spread widely from each of the search's usual starting structures that settled in PBEsol, whose conduction band lies too low. So four distorted starting structures were relaxed again at a k-point where that band lies 0.60 eV higher. None gave a settled structure with those electrons localised in the gap. A DX centre isn't ruled out.", "These further numbers aren't settled. A state at a charge of 0 isn't counted, since some of the charge is in a band. If it is counted, then by HSE06's own states, at +1 and 0, (+1/0) lies 0.38 eV inside the conduction band. The energy of so spread an electron depends on the cell. At its one k-point, the perfect crystal's lowest empty level lies 0.59 eV above the conduction-band bottom, and the electron gains up to 0.12 eV by exchange with itself."], "on_the_method": {"known_error": "Twenty donors' levels were 0.13 eV from measured ones on average, but the eight deeper than 0.1 eV were 0.3 off and the worst 1.2."}}, "run_times": {"this_property": ["Our DFT code, r²SCAN single point (14 atoms, 3×3×3 k-mesh): 8 s on 4 vCPUs (Intel Xeon).", "Our DFT code, HSE06 single point, 2 runs (14 atoms, 4×4×4 k-mesh): 56 to 70 s each on 16 vCPUs (Intel Xeon).", "Our DFT code, HSE06 single point with band energies (14 atoms, 4×4×4 k-mesh, bands at 4 k-points): 2.4 min on 16 vCPUs (Intel Xeon).", "Our DFT code, r²SCAN single point with band energies (14 atoms, 4×4×4 k-mesh, bands at 4 k-points): 14 s on 4 vCPUs (Intel Xeon).", "Our DFT code, r²SCAN DFPT permittivity and Born charges with their ground state (14 atoms, 3×3×3 k-mesh): 2.5 min on 16 vCPUs (Intel Xeon).", "Our DFT code, r²SCAN DFPT Γ-point phonons with their ground state (14 atoms, 3×3×3 k-mesh): 11 min on 16 vCPUs (Intel Xeon).", "pydefect, finite-size charge corrections, 10 runs: 1 to 2 s each on 4 vCPUs (AMD EPYC), summing to 13 s.", "Its runs, timed or not, include those on the perfect crystal, and the semilocal search for the defect's structures."]}}